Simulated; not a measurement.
{"formula": "BaAg2Pa2O7", "space_group": "Immm", "property": "spin–orbit splittings at the band edges", "method": {"name": "r²SCAN with spin–orbit coupling", "program": "dft", "known_error": "In our tests on 11 semiconductors with no atom heavier than tellurium, r²SCAN's split-off energies were typically 5% under the measured ones (in Carrier and Wei, arXiv:cond-mat/0403409), while its gaps are usually too narrow, and its spin splittings have had only one test against measurement (Sakano et al., arXiv:1205.3005)."}, "notes": ["The bands, and so the gap, were made self-consistent with spin–orbit coupling, with no atom moved.", "The crystal has an inversion, which with time reversal keeps every level twofold, so no band's spins are split.", "The remaining notes are on the crystal's structure and ground state.", "Few compounds of Pa have been made, so a missing competing phase is likelier than usual.", "Where empty 5f levels set the gap, that in r²SCAN can be far narrower than a hybrid functional's, and we haven't tested it against measurement.", "With spin–orbit coupling a gap in r²SCAN is usually too narrow, so it needn't be nearer the real one than the gap without."], "structure": {"cell": {"a": 4.347, "b": 4.357, "c": 21.162}, "sites": [["Ag", "4i", 0, 0, 0.2378], ["Ba", "2b", 0, 0.5, 0.5], ["Pa", "4j", 0.5, 0, 0.3945], ["O", "2d", 0.5, 0, 0.5], ["O", "4i", 0, 0, 0.0898], ["O", "4i", 0, 0, 0.409], ["O", "4j", 0.5, 0, 0.2949]], "relaxed_in": "r²SCAN", "starting_structure": "a calculated one from the Alexandria database"}, "values": {"r²SCAN_gap_without_the_coupling_eV": 1.74, "r²SCAN_gap_with_the_coupling_eV": 1.6, "valence_top_at": "Γ", "conduction_bottom_at": "Γ", "valence_spin_splitting_meV": 0, "valence_spin_splitting_coefficient_α_eV_Å": 0, "conduction_spin_splitting_meV": 0, "conduction_spin_splitting_coefficient_α_eV_Å": 0}, "ground_state": {"method": "r²SCAN", "program": "dft", "energy_above_hull_meV_per_atom": 68, "magnetic_order": "none"}, "notes_on_the_results": {"notes": ["Without the coupling, neither edge is a threefold level that lies clear of the other bands, so no split-off energy is given."]}, "run_times": {"this_property": ["r²SCAN+SOC single point with band energies (12 atoms, 64 k-points, with a search for the band edges over many further k-points): 24 s on 16 vCPUs (Intel Xeon)."]}}